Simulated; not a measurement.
{"formula": "Sr3Rh3P", "space_group": "C2/m", "property": "electric field gradients and quadrupole couplings", "method": {"name": "r²SCAN", "program": "dft", "known_error": "In our tests on 74 crystals, 83 quadrupole couplings of various elements lay typically 10% from the measured ones, and within 25% four times in five, though small ones can be far off."}, "notes": ["The gradients are for atoms at rest. Vzz is the tensor's principal value of largest size. A coupling is the size of eQVzz/h, for the isotope's tabulated quadrupole moment Q (Stone, IAEA, INDC(NDS)-0833, 2021). A site's number counts its element's sites in the structure's order."], "caution": "Some of these results are doubtful; see the notes after them.", "structure": {"cell": {"a": 11.19, "b": 4.373, "c": 14.829, "beta": 109.56}, "sites": [["Sr", "4i", 0.0152, 0, 0.3833], ["Sr", "4i", 0.1052, 0, 0.9257], ["Sr", "4i", 0.2392, 0, 0.2254], ["Rh", "4i", 0.292, 0, 0.4576], ["Rh", "4i", 0.4212, 0, 0.917], ["Rh", "4i", 0.4257, 0, 0.7481], ["P", "4i", 0.2645, 0, 0.6054]], "relaxed_in": "r²SCAN", "starting_structure": "a calculated one from the Alexandria database"}, "values": {"sites": {"Sr1": {"Vzz_1e21_V_per_m2": 5.96, "asymmetry": 0.44, "Vzz_axis": "at 65° to its shortest bond (to Rh)", "isotope": "87Sr", "quadrupole_coupling_size_MHz": 43.9, "highest_NQR_line_MHz": 7.21}, "Sr2": {"Vzz_1e21_V_per_m2": -2.62, "asymmetry": 0.75, "Vzz_axis": "along b", "isotope": "87Sr", "quadrupole_coupling_size_MHz": 19.3, "highest_NQR_line_MHz": 3.07}, "Sr3": {"Vzz_1e21_V_per_m2": 1.77, "asymmetry": 0.26, "Vzz_axis": "at 51° to its shortest bond (to Rh)", "isotope": "87Sr", "quadrupole_coupling_size_MHz": 13.1, "highest_NQR_line_MHz": 2.17}, "Rh1": {"Vzz_1e21_V_per_m2": -7.39, "asymmetry": 0.19}, "Rh2": {"Vzz_1e21_V_per_m2": -5.67, "asymmetry": 0.56}, "Rh3": {"Vzz_1e21_V_per_m2": 8.12, "asymmetry": 0.49}, "P": {"Vzz_1e21_V_per_m2": 2.66, "asymmetry": 0.5}}}, "ground_state": {"method": "r²SCAN", "program": "dft", "energy_above_hull_meV_per_atom": 35, "magnetic_order": "none"}, "notes_on_the_results": {"notes": ["At Rh1, Rh2, Rh3 and P, a coarser mesh of k-points may change the gradient by up to a quarter, or by 0.04 × 10²¹ V/m² where it is small."]}, "run_times": {"this_property": ["r²SCAN single point with electric field gradients, 2 runs (14 atoms): 15 s (288 k-points) and 43 s (720 k-points) on 16 vCPUs (AMD EPYC)."]}}